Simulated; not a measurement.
{"formula": "TiP4O12", "space_group": "C2/c", "property": "relaxed structure and formation energy", "method": {"name": "r²SCAN", "program": "dft", "known_error": "On oxides and halides in our tests, it missed measured formation enthalpies by 0.07 eV per atom and volumes by 1% on average. Its competing phases and elements may have used any of our builds. Put on one zero, their energies agreed within 0.13 meV per atom in nine of ten, but about one magnetic run in fifty ended in another state."}, "notes": ["The hull is built from a list of measured and predicted phases of these elements, in the same method. Most of those were relaxed by a learned potential and then loosely by DFT, which in a few left the potential's cell as it was.", "In our tests the cohesive energies of 22 transition metals missed by 0.4 eV per atom on average, and a compound carries its elements' errors in proportion.", "A label such as P1 counts that element's sites, in the structure's order.", "The formation energy is relative to ω-Ti (lower in r²SCAN than its usual form), black P (measured enthalpies usually start from red P or else from white P, which lies higher) and O₂ molecules.", "The relaxed crystal is itself among the listed phases, one from the Materials Project.", "The gap in r²SCAN is typically 20 to 30% too narrow, by our tests."], "values": {"formation_energy_eV_per_atom": -2.433, "energy_above_hull_meV_per_atom": 23, "cohesive_energy_eV_per_atom": 5.51, "band_gap_eV": 2.91, "gap_is_direct": false, "least_direct_gap_eV": 2.93, "density_g_per_cm3": 2.82, "volume_Å3_per_atom": 12.62, "magnetic_order": "none", "dimensions_of_bonding": 3, "is_polar": false, "nearest_neighbours_Å": {"P–O": 1.45, "Ti–O": 1.9}, "neighbours": {"Ti": "6 O (2 at 1.90, 2 at 1.94 and 2 at 1.98 Å) [TiO₆ octahedron]", "P1 and P2": "4 O at 1.45 to 1.62 Å", "O1, O2 and O5": "1 P at 1.49 to 1.51 Å and 1 Ti at 1.90 to 1.98 Å (P–O–Ti 144 to 157°)", "O3 and O4": "2 P at 1.56 to 1.62 Å (136 to 143° apart)", "O6": "1 P at 1.45 Å"}, "lowest_mixture_of_other_formulas": [{"formula": "TiP2O7", "space_group": "P2_1/c", "share_of_atoms": 0.588, "formation_energy_eV_per_atom": -2.691, "structure_is_by_analogy": true}, {"formula": "P2O5", "space_group": "Pnma", "share_of_atoms": 0.412, "formation_energy_eV_per_atom": -2.118, "structure_is_from": "the Materials Project"}], "energy_above_that_mixture_meV_per_atom": 23}, "structure": {"cell": {"a": 11.85, "b": 8.28, "c": 10.081, "beta": 119.85}, "sites": [["Ti", "4e", 0, 0.0497, 0.25], ["P", "8f", 0.0015, 0.258, 0.9749], ["P", "8f", 0.2004, 0.4863, 0.1915], ["O", "8f", 0.0257, 0.2142, 0.3991], ["O", "8f", 0.0328, 0.1207, 0.9029], ["O", "8f", 0.1134, 0.3536, 0.657], ["O", "8f", 0.118, 0.3826, 0.0366], ["O", "8f", 0.1811, 0.0393, 0.317], ["O", "8f", 0.2175, 0.4082, 0.3294]], "relaxed_in": "r²SCAN", "before_relaxation": {"source": "a calculated one from the Materials Project", "space_group": "C2/c", "cell": {"a": 11.813, "b": 8.267, "c": 10.209, "beta": 119.72}, "sites": [["Ti", "4e", 0, 0.0603, 0.25], ["P", "8f", 0.0104, 0.2579, 0.9787], ["P", "8f", 0.2031, 0.4856, 0.198], ["O", "8f", 0.0289, 0.2204, 0.4036], ["O", "8f", 0.0313, 0.1179, 0.8993], ["O", "8f", 0.0906, 0.3774, 0.6446], ["O", "8f", 0.1428, 0.3589, 0.0567], ["O", "8f", 0.1825, 0.0591, 0.3114], ["O", "8f", 0.2269, 0.4167, 0.3417]]}}, "notes_on_the_results": {"notes": ["DFT reaches this structure both by itself and after a learned potential has taken the relaxation's first steps. No distortion of lower symmetry was looked for, except any that an order of spins or orbitals brings, so the crystal may be unstable against one.", "Through its 6 O, Ti shares corners with 6 P. Through its 4 O, P1 shares corners with 2 Ti and 2 P (P–O–P 136 to 143°). Through its 4 O, P2 shares corners with 1 Ti and 2 P (P–O–P 136 to 143°).", "Another structure of this formula, one from the Materials Project in space group Pbcn, lies 5 meV per atom below the crystal. That structure has a formation energy of −2.438 eV per atom and 13.9 Å³ per atom, and is listed with 68 atoms in its primitive cell. On its own mesh of k-points, that structure's gap is 3.3 eV in r²SCAN.", "No moments survive from a start with parallel spins.", "The band gap is indirect, from the zone-boundary point k = (1, 0, 0) to the zone-boundary point k = (0.5, 0.5, 0). The least direct gap lies at the zone-boundary point k = (1, 0, 0). Here k is in the reciprocal axes of the conventional cell."]}, "run_times": {"relaxation_and_ground_state": ["The learned potential PET-MAD, first guess at the structure, which DFT may not use (34 atoms): 21 s on 4 vCPUs (Intel Xeon).", "r²SCAN single point, 3 runs (34 atoms): from 12 s (30 k-points, spin-polarised) to 13 s (100 k-points) on 16 vCPUs (AMD EPYC), summing to 37 s.", "r²SCAN relaxation, 3 runs (34 atoms): from 11 s (16 k-points, 9 steps) to 22 s (30 k-points, 11 steps) on 16 vCPUs (AMD EPYC), summing to 51 s.", "r²SCAN single point with band energies, 2 runs (34 atoms, 30 k-points): 6 s (bands at 13 k-points) and 13 s (bands at 44 k-points) on 16 vCPUs (AMD EPYC).", "Together these used 30 vCPU-minutes."]}}